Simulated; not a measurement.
{"material": "amorphous Zr₆₄Si₃₆ oxide", "nominal_atomic_percent": {"O": 66.67, "Si": 12.0, "Zr": 21.33}, "how_its_cells_were_made": "The learned potential PET-MAD-S 1.6 cooled 6 melts of about 100 atoms (starting temperature 3700 to 4100 K) at 82 to 90 K/ps, with its pressure corrected to DFT's, to 45% of their starting temperature, and then to 300 K in a few ps. VASP, in r²SCAN+rVV10 without spin, then relaxed each glass's atoms and volume at 0 K. Springs kept the hot anions from pairing. So fast a quench leaves more disorder than a real glass has, and the composition may really crystallise or unmix.", "cell": "Number 3 of 6. One cell's values scatter about the glass's.", "atoms_in_the_cell": {"O": 68, "Si": 12, "Zr": 22}, "structure": {"method": "A learned potential's quench, last relaxed in r²SCAN+rVV10 by our DFT code.", "cubic_cell_side_angstrom": 11.025, "positions_angstrom": {"O": [[3.58, 4.11, 5.49], [1.08, 8.15, 3.44], [0.06, 8.79, 9.89], [2.7, 9.12, 1.2], [0.75, 1.64, 6.82], [6.72, 0.01, 8.27], [5.69, 3.52, 2.89], [5.44, 8.09, 6.92], [5.51, 10.44, 5.71], [5.61, 7.72, 1.83], [5.56, 1.89, 9.39], [1.49, 5.24, 10.56], [4.22, 10.82, 3.38], [9.81, 2.58, 10.53], [2.81, 8.23, 9.67], [5.24, 3.17, 7.35], [6.88, 6.26, 3.63], [2.28, 6.66, 5.68], [3.26, 0.06, 10.28], [7.96, 6.47, 6.64], [3.96, 5.98, 0.6], [10.55, 6.53, 5.71], [7.54, 2.19, 4.15], [4.78, 1.74, 1.39], [4.88, 8.05, 4.34], [1.06, 10.93, 8.75], [0.97, 6.73, 8.19], [1.36, 2.04, 4.24], [5.77, 7.58, 9.86], [0.35, 2.71, 1.77], [6.98, 0.19, 2.52], [7.77, 2.2, 6.81], [1.92, 0.7, 2.17], [10.97, 9.5, 6.94], [3.44, 5.15, 8.68], [9.75, 6.84, 3.02], [4.24, 5.82, 3.2], [7.75, 6.4, 0.67], [8.98, 4.79, 4.87], [9.49, 0.59, 8.62], [8.31, 8.38, 9.52], [1.55, 3.16, 8.98], [5.07, 1.97, 5.2], [5.55, 9.66, 0.25], [3.58, 3.51, 10.56], [0.4, 0.75, 10.95], [1.59, 10.18, 4.89], [0.36, 7.29, 1.01], [1.05, 5.59, 3.02], [8.51, 3.89, 1.8], [6.35, 4.36, 5.45], [2.42, 8.84, 6.91], [6.35, 5.54, 8.36], [0.62, 4.11, 5.53], [8.48, 9.59, 1.11], [8.48, 0.08, 5.39], [3.53, 0.56, 7.44], [9.91, 2.23, 5.13], [9.7, 4.33, 7.28], [2.78, 3.4, 2.58], [8.33, 9.11, 7.18], [7.42, 0.76, 11.02], [7.25, 8.71, 4.94], [9.69, 8.77, 4.87], [9.42, 0.97, 1.7], [7.57, 3.54, 9.11], [9.59, 5.57, 9.93], [6.07, 4.21, 0.14]], "Si": [[5.01, 3.5, 5.76], [2.42, 4.3, 9.69], [0.43, 2.46, 5.46], [10.46, 1.79, 0.8], [8.52, 9.56, 5.64], [8.09, 0.09, 1.37], [8.42, 1.68, 5.4], [10.29, 4.95, 5.93], [5.42, 6.96, 3.23], [1.64, 2.24, 2.64], [0.29, 6.95, 2.56], [5.66, 8.87, 5.51]], "Zr": [[6.95, 7.54, 8.16], [5.37, 0.93, 7.11], [7.64, 4.46, 7.14], [8.65, 6.96, 4.62], [5.05, 0.52, 10.88], [2.5, 10.06, 3.05], [7.25, 8.24, 0.3], [8.2, 4.62, 11.01], [2.78, 7.11, 7.88], [7.72, 1.48, 9.15], [2.55, 5.3, 4.28], [0.22, 1.73, 9.04], [0.15, 6.65, 10.15], [7.5, 4.13, 3.44], [5.29, 3.99, 9.31], [4.19, 7.88, 0.18], [0.81, 8.24, 5.52], [1.71, 9.97, 10.58], [9.84, 9.62, 8.56], [1.86, 10.78, 6.86], [5.53, 1.31, 3.23], [4.37, 4.18, 1.41]]}}, "density": {"method": "The volume that VASP's r²SCAN+rVV10 gave after the learned potential's quench.", "known_error": "It was 4% from the measured density (root mean square) in 45 oxide glasses and dense films.", "g_per_cm3": 4.25}, "thermal_conductivity": {"method": "Calculated by the harmonic theory of Allen and Feldman, in r²SCAN+rVV10 without spin, by our plane-wave PAW DFT code. That relaxed the cell's atoms again at its volume, to 0.003 eV/Å, and found its force constants by perturbation theory, at 500 eV and Γ. They were interpolated to 4×4×4 wavevectors, with the long-ranged forces of the Born charges. A mode's diffusivity sums its couplings to the others by the heat flux, and we gave that sum's delta function a Gaussian's standard deviation of 1.2 meV, which is four spacings of the lower half of the modes. The modes have Bose–Einstein statistics, and the structure is frozen at every temperature. Anharmonicity, the long free paths of sound waves, any electrons' heat and a film's interfaces are left out.", "known_error": "It usually reads low, and it failed its check on films. For about 55 bulk oxide glasses at room temperature, it gave a median 0.8 of the measured value, and 0.65 to 1.1 for eight in ten. About a quarter of those were measured as diffusivities, which we multiplied by our own heat capacities. For 19 oxide and nitride films the median was 0.8 too, but that range was 0.5 to 1.6, and it predicted the changes between one laboratory's films no better than assuming none. In–Zn and In–Ga–Zn oxides read 0.45 to 0.75, and no oxide of Hf or Zr could be checked. Other temperatures are nearly unchecked, and the cold values can be much lower still, as Si₃N₄'s was at 100 K.", "at_300_k_w_per_m_k": 0.812, "along_x_y_and_z_at_300_k_w_per_m_k": [0.79, 0.827, 0.819], "by_temperature_w_per_m_k": {"100 K": 0.411, "150 K": 0.566, "200 K": 0.676, "250 K": 0.755, "300 K": 0.812, "400 K": 0.888, "500 K": 0.932, "600 K": 0.96}}, "dielectric_response": {"method": "Perturbation theory in r²SCAN+rVV10 by our DFT code, on a shifted 2×2×2 mesh, with the ions' part from the harmonic modes at Γ. One soft mode can dominate that part in a cell.", "known_error": "These weren't themselves checked against measurements. In 356 oxide cells both constants were a median 2% above those of a method in VASP, whose static constant erred by about 25% against measured oxides. That one was 1.6 to 1.8 times too high for five of nine films with much La or Zr, and only 0.4 to 0.6 of the four highest measured constants, those of Nb₂O₅, SrTa₂O₆, LaLuO₃ and a bismuth borate.", "electronic_dielectric_constant": 3.66, "static_dielectric_constant": 13.5, "mean_born_charges_e": {"O": -2.23, "Si": 3.59, "Zr": 4.92}}, "run_times": ["r²SCAN+rVV10 relaxation, perturbation theory with a field and Allen–Feldman sums in our DFT code (102 atoms): 518 s on 16 vCPUs (AMD EPYC)."]}